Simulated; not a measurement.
{"formula": "LaLuNi2Si4", "space_group": "Amm2", "property": "relaxed structure and formation energy", "method": {"name": "r²SCAN", "program": "dft", "known_error": "On alloys and other crystals with few anions or none in our tests, it missed measured formation enthalpies by 0.05 eV per atom and volumes by 1.5% on average. Its competing phases and elements may have used any of our builds. Put on one zero, their energies agreed within 0.13 meV per atom in nine of ten, but about one magnetic run in fifty ended in another state."}, "notes": ["A learned potential took the relaxation's first steps, and DFT finished it. No distortion of lower symmetry was looked for, except any that an order of spins or orbitals brings, so the crystal may be unstable against one.", "The hull is built from a list of measured and predicted phases of these elements, in the same method. Most of those were relaxed by a learned potential and then loosely by DFT, which in a few left the potential's cell as it was.", "In our tests the cohesive energies of 22 transition metals missed by 0.4 eV per atom on average, and a compound carries its elements' errors in proportion.", "The states at the Fermi level are averaged over about 0.1 eV.", "A label such as Ni1 counts that element's sites, in the structure's order.", "Our list of phases has no other structure of this formula, so none was compared."], "structure": {"cell": {"a": 3.999, "b": 4.056, "c": 16.48}, "sites": [["La", "2a", 0, 0, 0], ["Lu", "2b", 0.5, 0, 0.2144], ["Ni", "2a", 0, 0, 0.7839], ["Ni", "2b", 0.5, 0, 0.4252], ["Si", "2a", 0, 0, 0.3526], ["Si", "2a", 0, 0, 0.6496], ["Si", "2b", 0.5, 0, 0.5699], ["Si", "2b", 0.5, 0, 0.8527]], "relaxed_in": "r²SCAN", "before_relaxation": {"source": "a calculated one from the Open Quantum Materials Database", "space_group": "Amm2", "cell": {"a": 4.016, "b": 4.068, "c": 16.5}, "sites": [["La", "2a", 0, 0, 0], ["Lu", "2b", 0.5, 0, 0.2127], ["Ni", "2a", 0, 0, 0.783], ["Ni", "2b", 0.5, 0, 0.4246], ["Si", "2a", 0, 0, 0.3518], ["Si", "2a", 0, 0, 0.6477], ["Si", "2b", 0.5, 0, 0.5688], ["Si", "2b", 0.5, 0, 0.8523]]}}, "values": {"formation_energy_eV_per_atom": -0.805, "energy_above_hull_meV_per_atom": 18, "cohesive_energy_eV_per_atom": 5.33, "band_gap_eV": 0.0, "states_at_fermi_level_per_eV_per_atom": 0.34, "unenhanced_sommerfeld_coefficient_mJ_per_K2_per_mol_of_atoms": 0.81, "density_g_per_cm3": 6.75, "volume_Å3_per_atom": 16.71, "magnetic_order": "none", "dimensions_of_bonding": 3, "is_polar": true, "nearest_neighbours_Å": {"Ni–Si": 2.21, "Lu–Si": 3.03, "La–Si": 3.07}, "neighbours": {"La": "10 Si at 3.07 to 3.19 Å, 4 Ni at 3.10 Å and 4 La (2 at 4.00 and 2 at 4.06 Å) [1 more Ni at 3.56 Å]", "Lu": "10 Si at 3.03 to 3.13 Å and 4 Ni at 3.07 Å", "Ni1": "5 Si (1 at 2.21, 2 at 2.30 and 2 at 2.32 Å) and 4 Lu at 3.07 Å", "Ni2": "5 Si (2 at 2.33, 2 at 2.35 and 1 at 2.38 Å) and 4 La at 3.10 Å", "Si1 and Si4": "4 Ni at 2.30 to 2.35 Å, 4 Si at 2.85 Å, 2 Lu at 3.03 to 3.05 Å and 2 La at 3.15 to 3.16 Å", "Si2": "1 Ni at 2.21 Å, 2 Si at 2.39 Å, 4 Lu at 3.04 Å and 2 La at 3.19 Å", "Si3": "1 Ni at 2.38 Å, 2 Si at 2.39 Å, 4 La at 3.07 Å and 2 Lu at 3.13 Å"}, "shortest_distances_of_other_pairs_Å": {"Ni–Ni": 3.68, "Lu–Lu": 4.0}, "lowest_mixture_of_other_formulas": [{"formula": "LaNiSi2", "space_group": "Cmcm", "share_of_atoms": 0.5, "formation_energy_eV_per_atom": -0.832, "structure_is_from": "the Materials Project"}, {"formula": "LuNiSi2", "space_group": "Cmcm", "share_of_atoms": 0.5, "formation_energy_eV_per_atom": -0.815, "structure_is_from": "the Materials Project"}], "energy_above_that_mixture_meV_per_atom": 18}, "notes_on_the_results": {"notes": ["The formation energy is relative to double hcp La, hcp Lu (ferromagnetic in r²SCAN, unlike the real metal; the moments lower that metal by about 25 meV per Lu atom), ferromagnetic fcc Ni and diamond Si.", "The relaxed crystal is itself among the listed phases, one from OQMD.", "No lower state came from starting with parallel or opposed spins."]}, "run_times": {"relaxation_and_ground_state": ["The learned potential PET-OMat, first guess at the structure, which DFT may not use (8 atoms): 8 s on 4 vCPUs (AMD EPYC).", "r²SCAN single point, 8 runs (8 atoms): from 15 s (288 k-points, light settings) to 26 s (280 k-points, spin-polarised, light settings) on 4 vCPUs, summing to 2.9 min.", "r²SCAN single point, 4 runs (16 atoms, spin-polarised, light settings): from 8 s (140 k-points) to 40 s (144 k-points) on 16 vCPUs, summing to 86 s.", "r²SCAN relaxation, 2 runs (8 atoms): 21 s (270 k-points, 5 steps) and 23 s (630 k-points, 4 steps) on 16 vCPUs (Intel Xeon).", "r²SCAN single point with band energies (8 atoms, 320 k-points, bands at 286 k-points): 9 s on 16 vCPUs (AMD EPYC).", "Together these used 49 vCPU-minutes."]}}